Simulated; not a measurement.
{"guest": "Br", "face": "Mo(111)", "about": "Br in place of Mo, from the face inwards. That bears on whether it gathers at the face of a growing film of Mo, or is buried in it. The face was cut from the crystal with a = 3.15 Å.", "method": "Plane-wave PAW DFT in VASP 6.6.1, with its usual datasets at 450 eV. rev-vdW-DF2 made the structures, from the proposals of the learned potential PET-MAD. RPBE, BEEF-vdW and r²SCAN+rVV10 are single points on those, with all lengths scaled to each one's own lattice. The face is an ideal one, in a small cell with no other defect, and energies are electronic unless they say otherwise. The slab is Mo36, 9.7 Å thick with its lowest 9 atoms held, in a cell of 0.52 nm² by 23.5 Å. Its k-mesh is 3×3 for structures and 5×5 for energies, which are extrapolated from a Gaussian smearing of 0.2 eV, and have a dipole correction. The slab's runs have no spin, and each state was tested for a magnet from one start in rev-vdW-DF2. As the clean slab relaxed, an atom moved by 0.34 Å from the ideal cut. Against rev-vdW-DF2's, lengths are +0.9% in RPBE, +0.6% in BEEF-vdW, +0.0% in r²SCAN+rVV10. The guest is counted from HBr less ½ H2, in the gas, and the atom that it replaces from solid Mo.", "search": "One Mo atom was replaced in each of 4 of its planes. At each site, PET-MAD relaxed 32 starts up to 1.5 Å off the site, and DFT the lowest one or two that stayed within 2.4 Å of it and left the other atoms on theirs. Any structure in which whole planes of the film had slid was set aside, even if lower, since these values are for the unfaulted film. The guest may be lower between the atoms, on top of the face, or where a neighbour has filled the site, none of which is sought here, and nor is any barrier.", "known_errors": ["Our check against measurements, mostly quoted ones, had only lone atoms in pure metals, with no halogen and only two on a lattice site. It added the interstitials' zero-point energies. For the deepest H's energy against the enthalpy of solution in the bulk, in 14 cases (H), rev-vdW-DF2 was off by a mean 0.11 eV (24% of their mean size), and by 21% in the changes between them, which met our mark. The first figure is 42% in RPBE, 52% in BEEF-vdW and 23% in r²SCAN+rVV10. For the face's state against the deepest, beside the enthalpy of segregation, in 15 cases (C, S, Si and H), rev-vdW-DF2 was off by a mean 0.29 eV (23% of their mean size), and by 56% in the changes between them, which missed our mark. The first figure is 25% in RPBE, 25% in BEEF-vdW and 30% in r²SCAN+rVV10. Those on a lattice site were off by 0.70 eV (50%) and 0.75 eV (79%), against measurements that we had marked beforehand as weak.", "In random samples, the differences between a case's states and tops moved by a mean 0.01 eV (1% of their mean size) and at most 0.10 eV, in 174 cases, with two more k-points each way in rev-vdW-DF2. Lone atoms' formation energies then moved by a mean 0.01 eV (1% of their mean size) and at most 0.14 eV, in 171 cases. The Bader charges' grid wasn't tested.", "Our DFT code, a second code with its own datasets, differed on the energies between states and tops by a mean 0.02 eV (1% of their mean size) and at most 0.14 eV, in 122 cases, and in r²SCAN+rVV10 by a mean 0.02 eV (1% of their mean size) and at most 0.15 eV, in 122 cases. It didn't repeat the formation energies.", "On lattice sites, a larger slab moved those differences in rev-vdW-DF2 by a mean 0.11 eV (13% of their mean size) and at most 0.53 eV, in 18 cases, and the formation energies by a mean 0.09 eV (5% of their mean size) and at most 0.59 eV, in 20 cases.", "Between the atoms, a larger slab moved those differences in rev-vdW-DF2 by a mean 0.08 eV (4% of their mean size) and at most 0.37 eV, in 9 cases, and the formation energies by a mean 0.05 eV (4% of their mean size) and at most 0.20 eV, in 9 cases.", "With three times the starts, on the same potential, 1 of 119 states and 1 of 15 tops were new or over 0.05 eV lower."], "sites": [{"site_under_the_outermost_atoms_Å": 0.0, "the_guest_lies": "beside or over the vacancy, rather than in it", "formation_energy_eV": {"rev-vdW-DF2": -1.65, "RPBE": -1.06, "BEEF-vdW": -1.45, "r²SCAN+rVV10": -1.68, "range": "0.62 eV, 42% of their mean size", "signs": "agree"}, "energy_over_that_at_5.2_Å_eV": {"rev-vdW-DF2": -5.38, "RPBE": -5.56, "BEEF-vdW": -5.62, "r²SCAN+rVV10": -5.98, "range": "0.60 eV, 11% of their mean size", "signs": "agree"}, "in_rev-vdW-DF2": {"move_off_the_site_Å": 1.84, "height_over_the_clean_face's_outermost_atoms_Å": 0.98, "nearest_neighbours_Å": {"Mo": [2.74, 2.82, 2.85]}, "bader_charge_e": -0.55, "largest_move_of_a_film_atom_Å": 0.11, "it_and_its_neighbours_Å": "Br 0.00 0.00 0.98; Mo 1.01 -0.02 -1.57; Mo -0.31 2.25 -0.70; Mo -0.30 -2.29 -0.70"}}, {"site_under_the_outermost_atoms_Å": 0.7, "the_guest_lies": "beside or over the vacancy, rather than in it", "formation_energy_eV": {"rev-vdW-DF2": -1.16, "RPBE": -0.66, "BEEF-vdW": -1.0, "r²SCAN+rVV10": -1.24, "range": "0.58 eV, 57% of their mean size", "signs": "agree"}, "energy_over_that_at_5.2_Å_eV": {"rev-vdW-DF2": -4.89, "RPBE": -5.16, "BEEF-vdW": -5.17, "r²SCAN+rVV10": -5.53, "range": "0.64 eV, 12% of their mean size", "signs": "agree"}, "in_rev-vdW-DF2": {"move_off_the_site_Å": 1.97, "height_over_the_clean_face's_outermost_atoms_Å": 1.25, "nearest_neighbours_Å": {"Mo": [2.75, 2.75, 2.75]}, "bader_charge_e": -0.58, "largest_move_of_a_film_atom_Å": 0.19, "it_and_its_neighbours_Å": "Br 0.00 0.00 1.25; Mo -1.20 2.08 -0.09; Mo -1.20 -2.08 -0.09; Mo 2.40 0.00 -0.09"}}, {"site_under_the_outermost_atoms_Å": 2.5, "the_guest_lies": "in the site", "formation_energy_eV": {"rev-vdW-DF2": 4.0, "RPBE": 4.79, "BEEF-vdW": 4.43, "r²SCAN+rVV10": 4.57, "range": "0.79 eV, 18% of their mean size", "signs": "agree"}, "energy_over_that_at_5.2_Å_eV": {"rev-vdW-DF2": 0.27, "RPBE": 0.29, "BEEF-vdW": 0.26, "r²SCAN+rVV10": 0.27, "range": "0.03 eV, 11% of their mean size", "signs": "agree"}, "in_rev-vdW-DF2": {"move_off_the_site_Å": 0.06, "height_over_the_clean_face's_outermost_atoms_Å": -2.51, "nearest_neighbours_Å": {"Mo": [2.45, 2.69, 2.7, 2.7, 2.76, 2.86, 2.86, 2.87]}, "bader_charge_e": -0.59, "largest_move_of_a_film_atom_Å": 0.09, "it_and_its_neighbours_Å": "Br 0.00 0.00 -2.51; Mo 0.01 0.00 -0.05; Mo -2.55 0.00 -3.34; Mo 1.29 -2.21 -3.34; Mo 1.29 2.22 -3.34; Mo 0.01 0.00 -5.27; Mo -1.32 -2.29 -1.42; Mo -1.32 2.30 -1.42; Mo 2.66 0.00 -1.41"}}, {"site_under_the_outermost_atoms_Å": 5.2, "the_guest_lies": "in the site", "formation_energy_eV": {"rev-vdW-DF2": 3.73, "RPBE": 4.5, "BEEF-vdW": 4.17, "r²SCAN+rVV10": 4.29, "range": "0.77 eV, 18% of their mean size", "signs": "agree"}, "in_rev-vdW-DF2": {"move_off_the_site_Å": 0.05, "height_over_the_clean_face's_outermost_atoms_Å": -5.24, "nearest_neighbours_Å": {"Mo": [2.59, 2.69, 2.71, 2.71, 2.76, 2.76, 2.79, 2.83]}, "bader_charge_e": -0.63, "largest_move_of_a_film_atom_Å": 0.09, "it_and_its_neighbours_Å": "Br 0.00 0.00 -5.24; Mo -0.01 -0.01 -7.84; Mo 1.27 2.20 -6.12; Mo -2.57 -0.01 -6.12; Mo 1.27 -2.23 -6.12; Mo -1.30 2.23 -4.26; Mo 2.58 -0.01 -4.26; Mo -1.30 -2.26 -4.26; Mo -0.01 -0.01 -2.42"}}], "doubts": ["Some of these results are doubtful; see the notes after them."], "notes_on_the_results": {"doubts": ["The state at 0.0 Å isn't the lowest that was found. A structure with the guest over 2.4 Å from the site lies 0.57 eV lower, in rev-vdW-DF2 on the structures' mesh, and such structures weren't sought for themselves."]}, "run_times": ["rev-vdW-DF2 single points on a crystal at several volumes in VASP (1 atoms): 353 s on 16 vCPUs (AMD EPYC).", "RPBE single points on a crystal at several volumes in VASP (1 atoms): 25 s on 16 vCPUs (AMD EPYC).", "BEEF-vdW single points on a crystal at several volumes in VASP (1 atoms): 420 s on 16 vCPUs (AMD EPYC).", "r²SCAN+rVV10 single points on a crystal at several volumes in VASP (1 atoms): 94 s on 16 vCPUs (AMD EPYC).", "a search with the learned potential PET-MAD, 5 runs (36 atoms): 39 to 64 s each on 16 vCPUs (AMD EPYC, Intel Xeon).", "rev-vdW-DF2 relaxation of a slab in VASP, with the learned potential PET-MAD choosing the steps, 7 runs (36 atoms): 352 to 950 s each on 16 vCPUs (AMD EPYC, Intel Xeon).", "rev-vdW-DF2 single point on a slab in VASP, with Bader's charges by critic2, 5 runs (36 atoms): 460 to 801 s each on 16 vCPUs (AMD EPYC, Intel Xeon).", "RPBE, BEEF-vdW and r²SCAN+rVV10 single points on a slab in VASP, 5 runs (36 atoms): 1,402 to 2,659 s each on 16 vCPUs (AMD EPYC, Intel Xeon).", "rev-vdW-DF2 test for spin in VASP, 5 runs (36 atoms): 1,032 to 6,277 s each on 16 vCPUs (AMD EPYC).", "rev-vdW-DF2 relaxation of a molecule, and its single points in four functionals, in VASP, 2 runs (2 atoms): 132 to 145 s each on 16 vCPUs (AMD EPYC)."]}